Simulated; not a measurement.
{"formula": "MgZr4Se8", "space_group": "C2/m", "property": "plasma frequency and Fermi velocity", "method": {"name": "r²SCAN", "program": "The DFT code and BoltzTraP2 26.3.1", "known_error": "In our tests on 28 metals, its plasma frequencies missed the measured ones by 13% in the median and were mostly too high, most of all in the magnets Fe and FeSn, at 1.7 and 2.6 times the measured."}, "notes": ["BoltzTraP2 interpolated the bands from 476 irreducible k-points. The sums over the Fermi surface are at 300 K, without spin–orbit coupling. The plasma frequency is Drude's, unscreened. All electrons are taken to have one mean free path λ, which isn't calculated. Correlations that make electrons heavier are left out."], "structure": {"cell": {"a": 13.04, "b": 7.549, "c": 9.178, "beta": 134.71}, "sites": [["Mg", "2a", 0, 0, 0], ["Zr", "4h", 0, 0.2588, 0.5], ["Zr", "4i", 0.2603, 0, 0.5144], ["Se", "4i", 0.0343, 0, 0.7393], ["Se", "4i", 0.4562, 0, 0.247], ["Se", "8j", 0.2094, 0.2471, 0.2494]], "relaxed_in": "r²SCAN", "starting_structure": "a calculated one from the Alexandria database"}, "values": {"plasma_frequency_eV": 2.94, "rms_fermi_velocity_1e5_m_per_s": 4.64, "resistivity_times_mean_free_path_1e-16_ohm_m2": 27.3, "lowest_plasma_frequency_eV": 0.84, "highest_plasma_frequency_eV": 3.61, "resistivity_times_mean_free_path_along_best_axis_1e-16_ohm_m2": 18.0, "resistivity_times_mean_free_path_along_worst_axis_1e-16_ohm_m2": 328}, "ground_state": {"method": "r²SCAN", "program": "dft", "energy_above_hull_meV_per_atom": 6, "magnetic_order": "none"}, "notes_on_the_results": {"notes": ["The plasma frequency is 3.61 eV along a, 3.49 along b and 0.84 normal to the ab plane, with a root mean square of 2.94. On their own k-mesh, these sums have 0.38 states per eV and atom at the Fermi level.", "The resistivity times λ is 18.0 × 10⁻¹⁶ Ω m² along a, 19.5 along b and 328 normal to the ab plane, with a harmonic mean of 27.3."]}, "run_times": {"this_property": ["r²SCAN single point with band energies, 5 runs (13 atoms, 144 k-points): from 16 s (bands at 68 k-points) to 39 s (bands at 320 k-points) on 16 vCPUs, summing to 2.4 min.", "BoltzTraP2, band interpolation and Boltzmann transport, 3 runs (13 atoms, 4 bands): from 2 s (68 irreducible k-points) to 3 s (476 irreducible k-points) on 4 vCPUs (AMD EPYC), summing to 7 s.", "Together these used 39 vCPU-minutes."]}}